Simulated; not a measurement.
{"formula": "NiAsO3", "space_group": "P1", "property": "magnetic ordering temperature, exchange couplings and magnons", "method": {"name": "r²SCAN+U (U = 2.4 eV on Ni) fit to collinear orders' energies, with a classical Monte Carlo", "program": "The DFT code and UppASD 6.0.2", "known_error": "On oxides and fluorides with a U it was mostly too low, and came within a quarter of the measured ordering temperature for 7 of 9 in our first test but only 1 of 11 in a second, where it gave 0.1 to 2 times the measured one, and it was far too high for a ferromagnetic iodide."}, "notes": ["These values belong to the calculated collinear order, which may well not be the real one, and another order would have others.", "The couplings are from the energies of collinear orders, with the relaxed crystal held. 37 runs were made, in cells of up to 20 atoms. The k-meshes have 40 to 96 points.", "The model leaves out anisotropy, which can hold a collinear order against a small gain.", "The Curie–Weiss temperature is much rougher than an ordering temperature, and can have the wrong sign where couplings compete.", "A coupling's neighbours are the number of such pairs that an atom of its first site has, on average.", "With the same couplings, quantum spins S would have mean-field and Curie–Weiss temperatures (S + 1)/S times as large as these classical ones.", "With a U the couplings and magnons may still be too strong. Classical spins order too low, which can hide that in the temperature.", "An element's sites are numbered as they come in the structure.", "The remaining notes are on the crystal's structure and ground state.", "In our tests on oxides of divalent Mn or Ni, the gap in r²SCAN with a U was mostly too narrow, by up to 1.8 eV.", "r²SCAN+U can choose the wrong magnetic order, or give one to a crystal that really has none."], "values": {"neel_temperature_K": null, "mean_field_temperature_K": null, "curie_weiss_temperature_K": -32, "model_keeps_the_order": false, "magnon_bandwidth_meV": null, "mean_spins_with_what_they_induce_μB": {"Ni1": 2.0, "Ni2": 2.0}, "chief_couplings": [{"pair": "Ni1–Ni2", "distance_Å": 3.04, "neighbours": 1, "spins": "opposed", "J_meV": 0.46}, {"pair": "Ni1–Ni2", "distance_Å": 3.11, "neighbours": 1, "spins": "opposed", "J_meV": -0.06}, {"pair": "Ni1–Ni2", "distance_Å": 4.01, "neighbours": 1, "spins": "opposed", "J_meV": -3.49}, {"pair": "Ni1–Ni2", "distance_Å": 4.84, "neighbours": 1, "spins": "parallel", "J_meV": 0.12}, {"pair": "Ni1–Ni2", "distance_Å": 5.1, "neighbours": 1, "spins": "opposed", "J_meV": 0.01}, {"pair": "Ni1–Ni2", "distance_Å": 5.27, "neighbours": 1, "spins": "parallel", "J_meV": 0.06}, {"pair": "Ni1–Ni2", "distance_Å": 5.35, "neighbours": 1, "spins": "parallel", "J_meV": -0.23}, {"pair": "Ni1–Ni2", "distance_Å": 6.2, "neighbours": 1, "spins": "parallel", "J_meV": -0.5}, {"pair": "Ni1–Ni1", "distance_Å": 4.61, "neighbours": 2, "spins": "opposed", "J_meV": -0.37}, {"pair": "Ni1–Ni1", "distance_Å": 5.25, "neighbours": 2, "spins": "parallel", "J_meV": 0.19}, {"pair": "Ni1–Ni1", "distance_Å": 5.27, "neighbours": 2, "spins": "parallel", "J_meV": 0.01}, {"pair": "Ni1–Ni1", "distance_Å": 6.12, "neighbours": 2, "spins": "opposed", "J_meV": -2.06}, {"pair": "Ni1–Ni1", "distance_Å": 6.61, "neighbours": 2, "spins": "opposed", "J_meV": -0.84}, {"pair": "Ni1–Ni1", "distance_Å": 6.71, "neighbours": 2, "spins": "parallel", "J_meV": -0.13}, {"pair": "Ni1–Ni1", "distance_Å": 7.04, "neighbours": 2, "spins": "opposed", "J_meV": -0.13}, {"pair": "Ni2–Ni2", "distance_Å": 4.61, "neighbours": 2, "spins": "opposed", "J_meV": -0.12}, {"pair": "Ni2–Ni2", "distance_Å": 5.25, "neighbours": 2, "spins": "parallel", "J_meV": 0.05}, {"pair": "Ni2–Ni2", "distance_Å": 5.27, "neighbours": 2, "spins": "parallel", "J_meV": -0.15}, {"pair": "Ni2–Ni2", "distance_Å": 6.12, "neighbours": 2, "spins": "opposed", "J_meV": -0.21}, {"pair": "Ni2–Ni2", "distance_Å": 6.61, "neighbours": 2, "spins": "opposed", "J_meV": -0.77}, {"pair": "Ni2–Ni2", "distance_Å": 6.71, "neighbours": 2, "spins": "parallel", "J_meV": -0.01}, {"pair": "Ni2–Ni2", "distance_Å": 7.04, "neighbours": 2, "spins": "opposed", "J_meV": -0.01}]}, "structure": {"cell": {"a": 4.609, "b": 5.269, "c": 5.251, "alpha": 100.73, "beta": 96.08, "gamma": 103.76}, "sites": [["Ni", "1a", 0, 0, 0], ["Ni", "1a", 0.0898, 0.3214, 0.5608], ["As", "1a", 0.4008, 0.868, 0.562], ["As", "1a", 0.6367, 0.4897, 0.1022], ["O", "1a", 0.1748, 0.7313, 0.7636], ["O", "1a", 0.2086, 1.0015, 0.3584], ["O", "1a", 0.3166, 0.2761, 0.8984], ["O", "1a", 0.446, 0.562, 0.3995], ["O", "1a", 0.7516, 0.0569, 0.6884], ["O", "1a", 0.8124, 0.2702, 0.2226]], "relaxed_in": "r²SCAN+U (U = 2.4 eV on Ni)", "starting_structure": "a calculated one from the Open Quantum Materials Database"}, "ground_state": {"method": "r²SCAN+U", "program": "dft", "energy_above_hull_meV_per_atom": 55, "magnetic_order": "antiferromagnetic"}, "notes_on_the_results": {"notes": ["They are fitted to E = −Σ J e·e over pairs of unit vectors, so a positive J favours parallel spins. There are 22 couplings, out to 7.0 Å, which take in those of longer bonds. The fit has no separate term for 3 bonds within that reach. The fit misses the energies by 0.00 meV per spin, where those energies span 7.6 meV per spin.", "All of one atom's couplings add up to: Ni1 +9.48, Ni2 +4.56 meV. In such a sum each counts as positive where it favours this order. In the model, parallel spins lie 7.6 meV per spin above this order, with the structure held.", "Cooled in UppASD, the model ends in a spiral or canted state, 0.89 meV per spin below this order. That gain is 20.3% of the cooled state's energy. In that state the Ni1–Ni2 pairs at 3.04 Å that are opposed in this order have a mean cosine of +0.95, and the Ni1–Ni2 pairs at 6.20 Å that are parallel in this order have a mean cosine of −0.94.", "In a classical Monte Carlo (UppASD) the cooled state orders at 23 K, against 36 K in mean field. Since that state isn't the collinear order that was calculated, neither of its temperatures is given as a value."]}, "run_times": {"this_property": ["r²SCAN+U single point, 35 runs (20 atoms, spin-polarised): from 7 s (40 k-points) to 23 s (48 k-points) on 16 vCPUs (AMD EPYC), summing to 8.9 min.", "r²SCAN+U single point, 2 runs (10 atoms, 96 k-points, spin-polarised): 30 to 31 s each on 4 vCPUs (AMD EPYC).", "UppASD, classical Heisenberg Monte Carlo temperature scan with the model's ground state (4 spins and 44 couplings per cell, supercells of some thousands of spins): 19 s on 16 vCPUs (Intel Xeon).", "Together these used 2.5 vCPU-hours."]}}